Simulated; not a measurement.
{"material": "GaAs₀.₁₈₇₅Sb₀.₈₁₂₅/Zn₀.₃₇₅Mg₀.₆₂₅Se on InP(110)", "family": "junctions between semiconductors of different families", "design": {"substrate": "InP", "face": "110", "first": "GaAs0.1875Sb0.8125", "second": "Zn0.375Mg0.625Se"}, "junction": "GaAs₀.₁₈₇₅Sb₀.₈₁₂₅/Zn₀.₃₇₅Mg₀.₆₂₅Se on InP(110)", "substrate": "InP", "face": "110", "method": "VASP. Each layer is strained to the substrate's lattice and relaxed in r²SCAN+rVV10. Its band edges are HSE06's, plus the shift that spin–orbit coupling gives the valence edge in r²SCAN. A superlattice of the two, relaxed in r²SCAN, lines them up. An alloy's conduction edge is the centre of its lowest unfolded valley. Its valence edge comes from the centre of its cell's three top levels, split again by the standard three-band formula, with its parents' calculated splitting under this strain and the cell's own strength of spin–orbit coupling.", "check_against_measurements": {"summary": "Against 14 measured junctions between families, the barrier for holes missed by 0.38 eV on average and by up to 0.75. Ten have germanium or its tin alloy as one side, six of them from one laboratory, and all ten steps came out too large in size. Only two join a III–V to a II–VI, and both came out about 0.2 eV too small. The other two, with silicon and copper chloride, came out 0.6 eV too small, and silicon-rich layers were left out of these rules after that was seen. Ten were measured on (001), where the offset depends on the interface's make-up, and all were calculated on (110). Barriers for electrons missed by 0.34 on average, their changes were no better than predicting none, and the gaps weren't scored.", "properties": {"barrier for holes": {"bar": "missed, with values 0.38 eV off on average against a bar of 0.34, though its error in a change is 0.17 where predicting no change has 0.49", "least_change_taken_as_resolved": "0.65 eV"}}, "failed": {"barrier for electrons": "an error in a change of 0.34 eV, against a bar of 0.17 and 0.33 for predicting no change"}}, "limits": "The atoms are at rest and the interfaces abrupt. Each layer is taken as coherent and uniform, whether or not it could be grown so. This method's gaps are mostly too small, by up to about 0.3 eV in cubic III–V compounds, 0.5 in cubic II–VI ones and 0.9 in ZnO, so it can close a narrow gap that is really open. Real interfaces between families mix and dope each other, which is left out. Against the centre of the top levels in cells of 256 atoms, in r²SCAN without spin–orbit coupling, an alloy's valence edge was mostly within 0.04 eV, but up to 0.12 too low in alloys of very unlike anions, whose highest, partly localised level lay up to 0.18 above it. The small cell also mixes the valleys, so the conduction edge can lie 0.3 eV above the cell's lowest level, and is then uncertain by about 0.1.", "definition": "A barrier is the step in energy that a carrier meets in passing from the first layer into the second, as the mean of the superlattice's two interfaces. For electrons it is the second layer's conduction edge less the first's, and for holes the first layer's valence edge less the second's.", "barriers_eV": {"HSE06": {"electrons": 0.003, "holes": 2.175}, "HSE06 with spin–orbit coupling": {"electrons": 0.003, "holes": 2.25}}, "alignment_as_calculated": "of type I, with both carriers in the first layer, though its smaller barrier is near enough to zero for the method's error to change the type", "first_layer": {"material": "GaAs0.1875Sb0.8125", "cell": "one special quasirandom structure of 32 atoms", "unstrained_a_by_Vegards_law_A": 6.023, "mean_strain_in_plane_percent": -2.29, "strain_along_growth_axis_percent": 1.47, "mean_tensile_stress_in_plane_GPa": -3.1, "mean_bond_lengths_A": {"Ga–As": 2.467, "Ga–Sb": 2.61}, "band_gap_eV": {"HSE06": 0.793, "HSE06 with spin–orbit coupling": 0.625}, "HSE06_valleys_above_conduction_edge_eV": {"L": [0.41, 0.41, 0.0, 0.0], "Γ": [0.02], "Δ": [0.53, 0.52, 0.23], "X": [0.61, 0.57, 0.24]}, "splitting_of_top_two_valence_bands_from_its_parents_under_this_strain_eV": 0.163, "small_cells_own_highest_level_above_the_valence_edge_eV": 0.004, "structure_before_relaxing": {"cell_A": [[8.323, 0.0, 0.0], [0.0, 11.77, 0.0], [0.0, 0.0, 8.637]], "symbols": ["Ga", "As", "Ga", "As", "Ga", "Sb", "Ga", "Sb", "Ga", "As", "Ga", "Sb", "Ga", "Sb", "Ga", "Sb", "Ga", "Sb", "Ga", "Sb", "Ga", "Sb", "Ga", "Sb", "Ga", "Sb", "Ga", "Sb", "Ga", "Sb", "Ga", "Sb"], "positions_A": [[0.0, 0.0, 1.08], [0.0, 1.471, 3.239], [2.081, 2.942, 3.239], [2.081, 4.414, 1.08], [0.0, 0.0, 5.398], [0.0, 1.471, 7.557], [2.081, 2.942, 7.557], [2.081, 4.414, 5.398], [0.0, 5.885, 1.08], [0.0, 7.356, 3.239], [2.081, 8.828, 3.239], [2.081, 10.299, 1.08], [0.0, 5.885, 5.398], [0.0, 7.356, 7.557], [2.081, 8.828, 7.557], [2.081, 10.299, 5.398], [4.161, 0.0, 1.08], [4.161, 1.471, 3.239], [6.242, 2.942, 3.239], [6.242, 4.414, 1.08], [4.161, 0.0, 5.398], [4.161, 1.471, 7.557], [6.242, 2.942, 7.557], [6.242, 4.414, 5.398], [4.161, 5.885, 1.08], [4.161, 7.356, 3.239], [6.242, 8.828, 3.239], [6.242, 10.299, 1.08], [4.161, 5.885, 5.398], [4.161, 7.356, 7.557], [6.242, 8.828, 7.557], [6.242, 10.299, 5.398]]}, "structure_after_relaxing": {"cell_A": [[8.323, 0.0, 0.0], [0.0, 11.77, 0.0], [0.0, 0.0, 8.643]], "symbols": ["Ga", "As", "Ga", "As", "Ga", "Sb", "Ga", "Sb", "Ga", "As", "Ga", "Sb", "Ga", "Sb", "Ga", "Sb", "Ga", "Sb", "Ga", "Sb", "Ga", "Sb", "Ga", "Sb", "Ga", "Sb", "Ga", "Sb", "Ga", "Sb", "Ga", "Sb"], "positions_A": [[0.0, 0.098, 1.18], [0.021, 1.489, 3.221], [1.993, 2.96, 3.152], [2.037, 4.4, 1.122], [0.016, 0.126, 5.3], [0.014, 1.471, 7.58], [2.054, 3.061, 7.672], [2.047, 4.384, 5.38], [0.086, 5.899, 1.172], [0.022, 7.311, 3.223], [1.987, 8.763, 3.238], [2.046, 10.28, 1.112], [0.01, 5.978, 5.301], [0.018, 7.305, 7.573], [2.059, 8.877, 7.556], [2.047, 10.287, 5.362], [4.166, -0.012, 1.099], [4.15, 1.481, 3.224], [6.339, 2.883, 3.231], [6.265, 4.403, 1.111], [4.15, 0.021, 5.386], [4.143, 1.483, 7.584], [6.26, 2.991, 7.563], [6.278, 4.397, 5.364], [4.055, 5.798, 1.103], [4.147, 7.313, 3.229], [6.342, 8.734, 3.226], [6.281, 10.274, 1.114], [4.155, 5.875, 5.391], [4.142, 7.318, 7.582], [6.264, 8.845, 7.573], [6.279, 10.284, 5.366]]}}, "second_layer": {"material": "Zn0.375Mg0.625Se", "cell": "one special quasirandom structure of 32 atoms", "unstrained_a_by_Vegards_law_A": 5.826, "mean_strain_in_plane_percent": 1.01, "strain_along_growth_axis_percent": -0.91, "mean_tensile_stress_in_plane_GPa": 0.9, "mean_bond_lengths_A": {"Mg–Se": 2.567, "Zn–Se": 2.477}, "band_gap_eV": {"HSE06": 2.971, "HSE06 with spin–orbit coupling": 2.878}, "HSE06_valleys_above_conduction_edge_eV": {"Γ": [0.0], "X": [1.05, 1.05, 1.03], "Δ": [1.22, 1.22, 1.2], "L": [1.36, 1.36, 1.47, 1.51]}, "splitting_of_top_two_valence_bands_from_its_parents_under_this_strain_eV": 0.076, "small_cells_own_highest_level_above_the_valence_edge_eV": 0.004, "structure_before_relaxing": {"cell_A": [[8.323, 0.0, 0.0], [0.0, 11.77, 0.0], [0.0, 0.0, 8.19]], "symbols": ["Zn", "Se", "Zn", "Se", "Mg", "Se", "Zn", "Se", "Zn", "Se", "Mg", "Se", "Zn", "Se", "Mg", "Se", "Mg", "Se", "Mg", "Se", "Mg", "Se", "Mg", "Se", "Zn", "Se", "Mg", "Se", "Mg", "Se", "Mg", "Se"], "positions_A": [[0.0, 0.0, 1.024], [0.0, 1.471, 3.071], [2.081, 2.942, 3.071], [2.081, 4.414, 1.024], [0.0, 0.0, 5.118], [0.0, 1.471, 7.166], [2.081, 2.942, 7.166], [2.081, 4.414, 5.118], [0.0, 5.885, 1.024], [0.0, 7.356, 3.071], [2.081, 8.828, 3.071], [2.081, 10.299, 1.024], [0.0, 5.885, 5.118], [0.0, 7.356, 7.166], [2.081, 8.828, 7.166], [2.081, 10.299, 5.118], [4.161, 0.0, 1.024], [4.161, 1.471, 3.071], [6.242, 2.942, 3.071], [6.242, 4.414, 1.024], [4.161, 0.0, 5.118], [4.161, 1.471, 7.166], [6.242, 2.942, 7.166], [6.242, 4.414, 5.118], [4.161, 5.885, 1.024], [4.161, 7.356, 3.071], [6.242, 8.828, 3.071], [6.242, 10.299, 1.024], [4.161, 5.885, 5.118], [4.161, 7.356, 7.166], [6.242, 8.828, 7.166], [6.242, 10.299, 5.118]]}, "structure_after_relaxing": {"cell_A": [[8.323, 0.0, 0.0], [0.0, 11.77, 0.0], [0.0, 0.0, 8.164]], "symbols": ["Zn", "Se", "Zn", "Se", "Mg", "Se", "Zn", "Se", "Zn", "Se", "Mg", "Se", "Zn", "Se", "Mg", "Se", "Mg", "Se", "Mg", "Se", "Mg", "Se", "Mg", "Se", "Zn", "Se", "Mg", "Se", "Mg", "Se", "Mg", "Se"], "positions_A": [[0.04, 0.047, 1.017], [0.056, 1.507, 3.0], [2.051, 2.972, 3.038], [2.077, 4.423, 1.021], [0.003, 0.022, 5.103], [0.057, 1.51, 7.202], [2.053, 2.973, 7.167], [2.023, 4.356, 5.102], [0.019, 5.834, 1.018], [0.023, 7.228, 3.063], [2.07, 8.779, 3.033], [2.027, 10.353, 1.02], [0.03, 5.823, 5.106], [0.009, 7.235, 7.143], [2.064, 8.778, 7.171], [2.059, 10.269, 5.103], [4.157, 0.031, 1.02], [4.092, 1.574, 3.061], [6.254, 2.963, 3.037], [6.237, 4.525, 1.022], [4.106, 0.027, 5.103], [4.094, 1.574, 7.144], [6.254, 2.967, 7.169], [6.312, 4.453, 5.102], [4.136, 5.84, 1.026], [4.168, 7.312, 2.999], [6.288, 8.782, 3.036], [6.327, 10.386, 1.02], [4.157, 5.842, 5.102], [4.154, 7.303, 7.209], [6.258, 8.78, 7.169], [6.22, 10.311, 5.103]]}}, "superlattice_before_relaxing": {"cell_A": [[8.323, 0.0, 0.0], [0.0, 11.77, 0.0], [0.0, 0.0, 33.615]], "symbols": ["Ga", "As", "Ga", "As", "Ga", "Sb", "Ga", "Sb", "Ga", "As", "Ga", "Sb", "Ga", "Sb", "Ga", "Sb", "Ga", "Sb", "Ga", "Sb", "Ga", "Sb", "Ga", "Sb", "Ga", "Sb", "Ga", "Sb", "Ga", "Sb", "Ga", "Sb", "Ga", "As", "Ga", "As", "Ga", "Sb", "Ga", "Sb", "Ga", "As", "Ga", "Sb", "Ga", "Sb", "Ga", "Sb", "Ga", "Sb", "Ga", "Sb", "Ga", "Sb", "Ga", "Sb", "Ga", "Sb", "Ga", "Sb", "Ga", "Sb", "Ga", "Sb", "Zn", "Se", "Zn", "Se", "Mg", "Se", "Zn", "Se", "Zn", "Se", "Mg", "Se", "Zn", "Se", "Mg", "Se", "Mg", "Se", "Mg", "Se", "Mg", "Se", "Mg", "Se", "Zn", "Se", "Mg", "Se", "Mg", "Se", "Mg", "Se", "Zn", "Se", "Zn", "Se", "Mg", "Se", "Zn", "Se", "Zn", "Se", "Mg", "Se", "Zn", "Se", "Mg", "Se", "Mg", "Se", "Mg", "Se", "Mg", "Se", "Mg", "Se", "Zn", "Se", "Mg", "Se", "Mg", "Se", "Mg", "Se"], "positions_A": [[0.0, 0.098, 1.18], [0.021, 1.489, 3.221], [1.993, 2.96, 3.152], [2.037, 4.4, 1.122], [0.016, 0.126, 5.3], [0.014, 1.471, 7.58], [2.054, 3.061, 7.672], [2.047, 4.384, 5.38], [0.086, 5.899, 1.172], [0.022, 7.311, 3.223], [1.987, 8.763, 3.238], [2.046, 10.28, 1.112], [0.01, 5.978, 5.301], [0.018, 7.305, 7.573], [2.059, 8.877, 7.556], [2.047, 10.287, 5.362], [4.166, 11.758, 1.099], [4.15, 1.481, 3.224], [6.339, 2.883, 3.231], [6.265, 4.403, 1.111], [4.15, 0.021, 5.386], [4.143, 1.483, 7.584], [6.26, 2.991, 7.563], [6.278, 4.397, 5.364], [4.055, 5.798, 1.103], [4.147, 7.313, 3.229], [6.342, 8.734, 3.226], [6.281, 10.274, 1.114], [4.155, 5.875, 5.391], [4.142, 7.318, 7.582], [6.264, 8.845, 7.573], [6.279, 10.284, 5.366], [0.0, 0.098, 9.823], [0.021, 1.489, 11.864], [1.993, 2.96, 11.795], [2.037, 4.4, 9.765], [0.016, 0.126, 13.943], [0.014, 1.471, 16.223], [2.054, 3.061, 16.315], [2.047, 4.384, 14.023], [0.086, 5.899, 9.815], [0.022, 7.311, 11.866], [1.987, 8.763, 11.882], [2.046, 10.28, 9.755], [0.01, 5.978, 13.945], [0.018, 7.305, 16.216], [2.059, 8.877, 16.199], [2.047, 10.287, 14.005], [4.166, 11.758, 9.742], [4.15, 1.481, 11.867], [6.339, 2.883, 11.874], [6.265, 4.403, 9.754], [4.15, 0.021, 14.029], [4.143, 1.483, 16.227], [6.26, 2.991, 16.206], [6.278, 4.397, 14.007], [4.055, 5.798, 9.747], [4.147, 7.313, 11.872], [6.342, 8.734, 11.87], [6.281, 10.274, 9.757], [4.155, 5.875, 14.034], [4.142, 7.318, 16.225], [6.264, 8.845, 16.216], [6.279, 10.284, 14.009], [0.04, 0.047, 18.303], [0.056, 1.507, 20.287], [2.051, 2.972, 20.324], [2.077, 4.423, 18.307], [0.003, 0.022, 22.389], [0.057, 1.51, 24.488], [2.053, 2.973, 24.453], [2.023, 4.356, 22.389], [0.019, 5.834, 18.304], [0.023, 7.228, 20.349], [2.07, 8.779, 20.32], [2.027, 10.353, 18.306], [0.03, 5.823, 22.393], [0.009, 7.235, 24.429], [2.064, 8.778, 24.457], [2.059, 10.269, 22.389], [4.157, 0.031, 18.307], [4.092, 1.574, 20.347], [6.254, 2.963, 20.323], [6.237, 4.525, 18.308], [4.106, 0.027, 22.389], [4.094, 1.574, 24.43], [6.254, 2.967, 24.455], [6.312, 4.453, 22.388], [4.136, 5.84, 18.312], [4.168, 7.312, 20.285], [6.288, 8.782, 20.322], [6.327, 10.386, 18.306], [4.157, 5.842, 22.388], [4.154, 7.303, 24.495], [6.258, 8.78, 24.456], [6.22, 10.311, 22.389], [0.04, 0.047, 26.467], [0.056, 1.507, 28.451], [2.051, 2.972, 28.488], [2.077, 4.423, 26.471], [0.003, 0.022, 30.553], [0.057, 1.51, 32.652], [2.053, 2.973, 32.617], [2.023, 4.356, 30.553], [0.019, 5.834, 26.468], [0.023, 7.228, 28.513], [2.07, 8.779, 28.484], [2.027, 10.353, 26.47], [0.03, 5.823, 30.557], [0.009, 7.235, 32.593], [2.064, 8.778, 32.621], [2.059, 10.269, 30.553], [4.157, 0.031, 26.471], [4.092, 1.574, 28.512], [6.254, 2.963, 28.487], [6.237, 4.525, 26.472], [4.106, 0.027, 30.553], [4.094, 1.574, 32.594], [6.254, 2.967, 32.619], [6.312, 4.453, 30.552], [4.136, 5.84, 26.476], [4.168, 7.312, 28.45], [6.288, 8.782, 28.486], [6.327, 10.386, 26.47], [4.157, 5.842, 30.552], [4.154, 7.303, 32.659], [6.258, 8.78, 32.62], [6.22, 10.311, 30.553]]}, "superlattice_after_relaxing": {"cell_A": [[8.323, 0.0, 0.0], [0.0, 11.77, 0.0], [0.0, 0.0, 33.615]], "symbols": ["Ga", "As", "Ga", "As", "Ga", "Sb", "Ga", "Sb", "Ga", "As", "Ga", "Sb", "Ga", "Sb", "Ga", "Sb", "Ga", "Sb", "Ga", "Sb", "Ga", "Sb", "Ga", "Sb", "Ga", "Sb", "Ga", "Sb", "Ga", "Sb", "Ga", "Sb", "Ga", "As", "Ga", "As", "Ga", "Sb", "Ga", "Sb", "Ga", "As", "Ga", "Sb", "Ga", "Sb", "Ga", "Sb", "Ga", "Sb", "Ga", "Sb", "Ga", "Sb", "Ga", "Sb", "Ga", "Sb", "Ga", "Sb", "Ga", "Sb", "Ga", "Sb", "Zn", "Se", "Zn", "Se", "Mg", "Se", "Zn", "Se", "Zn", "Se", "Mg", "Se", "Zn", "Se", "Mg", "Se", "Mg", "Se", "Mg", "Se", "Mg", "Se", "Mg", "Se", "Zn", "Se", "Mg", "Se", "Mg", "Se", "Mg", "Se", "Zn", "Se", "Zn", "Se", "Mg", "Se", "Zn", "Se", "Zn", "Se", "Mg", "Se", "Zn", "Se", "Mg", "Se", "Mg", "Se", "Mg", "Se", "Mg", "Se", "Mg", "Se", "Zn", "Se", "Mg", "Se", "Mg", "Se", "Mg", "Se"], "positions_A": [[0.006, 0.197, 1.241], [0.016, 1.653, 3.226], [1.998, 3.115, 3.159], [2.032, 4.472, 1.088], [0.013, 0.264, 5.287], [0.013, 1.621, 7.564], [2.05, 3.215, 7.662], [2.046, 4.548, 5.375], [0.069, 5.948, 1.213], [0.019, 7.484, 3.181], [1.984, 8.949, 3.24], [2.019, 10.357, 1.058], [0.005, 6.139, 5.261], [0.017, 7.451, 7.553], [2.054, 9.025, 7.587], [2.044, 10.427, 5.389], [4.146, 11.821, 1.133], [4.151, 1.627, 3.201], [6.333, 3.053, 3.271], [6.275, 4.452, 1.09], [4.147, 0.16, 5.36], [4.141, 1.639, 7.551], [6.261, 3.143, 7.586], [6.273, 4.559, 5.395], [4.071, 5.829, 1.168], [4.143, 7.487, 3.191], [6.339, 8.932, 3.19], [6.295, 10.38, 1.018], [4.154, 6.044, 5.359], [4.143, 7.475, 7.566], [6.268, 8.997, 7.584], [6.276, 10.424, 5.369], [-0.0, 0.257, 9.813], [0.024, 1.654, 11.846], [2.003, 3.124, 11.791], [2.039, 4.554, 9.754], [0.01, 0.296, 13.914], [-0.004, 1.526, 16.232], [2.076, 3.06, 16.2], [2.041, 4.551, 14.021], [0.083, 6.047, 9.798], [0.027, 7.472, 11.843], [1.994, 8.924, 11.915], [2.047, 10.439, 9.78], [0.01, 6.165, 13.926], [0.006, 7.381, 16.25], [2.057, 8.944, 16.207], [2.041, 10.442, 14.052], [4.165, 11.918, 9.709], [4.149, 1.628, 11.841], [6.334, 3.038, 11.903], [6.262, 4.553, 9.776], [4.157, 0.174, 14.0], [4.174, 1.548, 16.224], [6.255, 3.084, 16.185], [6.29, 4.565, 14.034], [4.056, 5.954, 9.728], [4.145, 7.459, 11.865], [6.339, 8.884, 11.882], [6.28, 10.431, 9.767], [4.159, 6.041, 14.041], [4.162, 7.425, 16.267], [6.274, 8.953, 16.209], [6.285, 10.436, 14.02], [0.021, -0.061, 18.282], [0.061, 1.363, 20.311], [2.053, 2.822, 20.337], [2.088, 4.355, 18.358], [0.031, -0.125, 22.405], [0.058, 1.361, 24.504], [2.054, 2.826, 24.472], [2.015, 4.204, 22.408], [0.017, 5.771, 18.304], [0.008, 7.083, 20.408], [2.059, 8.596, 20.327], [2.015, 10.226, 18.333], [0.024, 5.669, 22.425], [0.008, 7.098, 24.447], [2.059, 8.634, 24.431], [2.086, 10.131, 22.367], [4.158, -0.127, 18.406], [4.107, 1.447, 20.408], [6.271, 2.822, 20.291], [6.237, 4.419, 18.278], [4.134, -0.11, 22.433], [4.105, 1.437, 24.465], [6.266, 2.829, 24.438], [6.306, 4.298, 22.366], [4.147, 5.802, 18.299], [4.165, 7.163, 20.359], [6.275, 8.608, 20.35], [6.323, 10.24, 18.348], [4.144, 5.669, 22.428], [4.157, 7.172, 24.501], [6.267, 8.647, 24.441], [6.242, 10.179, 22.381], [0.029, -0.106, 26.485], [0.056, 1.353, 28.475], [2.052, 2.819, 28.497], [2.077, 4.285, 26.487], [0.036, -0.125, 30.588], [0.096, 1.434, 32.667], [2.044, 2.986, 32.74], [2.017, 4.203, 30.552], [0.02, 5.701, 26.488], [0.002, 7.099, 28.53], [2.056, 8.626, 28.443], [2.02, 10.204, 26.444], [0.026, 5.647, 30.548], [0.019, 7.111, 32.565], [2.061, 8.633, 32.517], [2.085, 10.142, 30.483], [4.134, -0.101, 26.501], [4.104, 1.434, 28.547], [6.265, 2.82, 28.447], [6.238, 4.387, 26.449], [4.117, -0.101, 30.597], [4.048, 1.454, 32.66], [6.252, 2.781, 32.537], [6.295, 4.301, 30.504], [4.137, 5.711, 26.482], [4.16, 7.174, 28.462], [6.267, 8.655, 28.456], [6.304, 10.249, 26.451], [4.133, 5.662, 30.529], [4.14, 7.149, 32.628], [6.259, 8.612, 32.504], [6.232, 10.201, 30.5]]}, "run_times": ["r²SCAN+rVV10 relaxation of a strained layer in VASP, 2 runs (32 atoms): 1,627 to 4,482 s each on 16 vCPUs (AMD EPYC, Intel Xeon).", "r²SCAN and HSE06 levels of a strained layer in VASP, 2 runs (32 atoms): 1,369 to 2,645 s each on 16 vCPUs (AMD EPYC, Intel Xeon).", "r²SCAN levels of a strained layer, without and with spin–orbit coupling, in VASP, 2 runs (32 atoms): 476 to 841 s each on 16 vCPUs (AMD EPYC, Intel Xeon).", "r²SCAN relaxation of the superlattice in VASP (128 atoms): 3,089 s on 60 vCPUs (AMD EPYC)."]}